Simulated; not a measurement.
{"formula": "TlCuSe2", "space_group": "I-42d", "property": "relaxed structure and ground state", "method": {"name": "MS2", "program": "VASP 6.6.1", "in_general": "The crystal is relaxed with density functional theory in VASP, a plane-wave PAW code, using MS2, a meta-GGA functional, with spin. DFT starts from a learned potential's guess (PET-MAD or PET-OMat) where that lies near the starting structure, and from the starting structure too where the guess goes far. A few collinear magnetic orders are tried wherever a moment survives, and the relaxation keeps the starting symmetry unless such an order lowers it. All this is at 0 K, for perfectly ordered crystals, without zero-point energy, spin–orbit coupling, a Hubbard U or long-range dispersion forces. VASP gives the energies, forces and stresses, and our own optimiser moves the atoms and the cell, with the stress corrected for the finite cutoff. In our tests, runs on one structure settled in states up to 0.17 eV per atom apart, and volumes were up to 8% too small."}, "structure": {"cell": {"a": 5.869, "c": 11.798}, "sites": [["Tl", "4a", 0, 0, 0], ["Cu", "4b", 0, 0, 0.5], ["Se", "8d", 0.2967, 0.25, 0.125]], "relaxed_in": "MS2", "starting_structure": "a measured one from the Crystallography Open Database", "before_relaxation": {"space_group": "I-42d", "cell": {"a": 5.844, "c": 11.623}, "sites": [["Tl", "4a", 0, 0, 0], ["Cu", "4b", 0, 0, 0.5], ["Se", "8d", 0.27, 0.25, 0.125]]}}, "values": {"volume_Å3_per_atom": 25.4, "density_g_per_cm3": 6.96, "formation_energy_eV_per_atom": -0.163, "band_gap_eV": 0.0, "magnetic_order": "none"}, "measured": ["Measured at an unlisted temperature: a = 5.844 Å and c = 11.623 Å (Hahn et al., Zeitschrift für anorganische und allgemeine Chemie 271, 153, 1953; COD 1542209). The relaxed volume is 2.4% larger. In the measured cell, the relaxed fractional coordinates put every atom within 0.16 Å of its measured place. One Tl atom's 4 nearest Se in the measured crystal lie at a mean of 2.60 Å, and in the relaxed one the same atoms lie at a mean of 2.71 Å. One Cu atom's 4 nearest Se in the measured crystal lie at a mean of 2.46 Å, and in the relaxed one the same atoms lie at a mean of 2.40 Å. Either the calculation or the measurement may be at fault, since published coordinates are often much less sure than the cell."], "notes_on_the_results": {"notes": ["Relaxed TlCuSe₂: space group I-42d, 8 atoms in the primitive cell, 25.40 Å³ per atom, 6.96 g/cm³", "Neighbours: Tl has 4 Se at 2.71 Å [TlSe₄ tetrahedron, angles 107 to 114°]. Cu has 4 Se at 2.40 Å [CuSe₄ tetrahedron, angles 104 to 112°]. Se has 2 Cu at 2.40 Å (120° apart) and 2 Tl at 2.71 Å.", "DFT ends in this structure both from the starting structure and from a learned potential's guess.", "Formation energy: −0.163 eV per atom, from hcp Tl (space group P6_3/mmc), fcc Cu (space group Fm-3m) and trigonal Se (space group P3_121).", "Magnetism: no moments. No lower state came from starting with parallel spins.", "Band gap (MS2): none, or under 0.05 eV, as the valence and conduction bands touch or nearly do. The density of states at the Fermi level, averaged over about 0.1 eV, is 0.04 per eV per atom."]}, "run_times": {"this_calculation": ["VASP, MS2 single point, 5 runs (8 atoms): from 3.5 min (3×3×3 k-mesh, spin-polarised, light settings) to 8.6 min (147 k-points, spin-polarised, light settings) on 4 vCPUs (AMD EPYC), summing to 27 min.", "The learned potential PET-OMat, finite-difference Hessian to precondition DFT's relaxation, 2 runs (8 atoms): 7 to 8 s each on 4 vCPUs (Intel Xeon).", "VASP, MS2 relaxation, 2 runs (8 atoms): 5.7 min (5×5×5 k-mesh, 3 steps) and 7.6 min (36 k-points, 5 steps) on 16 vCPUs (AMD EPYC).", "VASP, MS2 single point with band energies (8 atoms, 245 k-points, bands at 269 k-points): 11 min on 16 vCPUs (Intel Xeon).", "Together these used 8.3 vCPU-hours."]}}